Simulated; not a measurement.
{"series": "on bare Mo(110): AlMe₃ monomer loses one Me after another, the first as it arrives from the gas", "what_changes": "the number of ligands already lost", "about": "These values are gathered from the members' own records, and the series may have further members that aren't given here. A pair of members is compared in the methods that have both. The methods disagree on it if two put it in opposite orders, each by more than any stated margin, and it's otherwise too close to tell if one is within that margin. Signs are counted likewise. A percentage is null where the mean size is within the margin. Agreement between methods doesn't show that they're right.", "quantities": [{"quantity": "the barrier from the lowest earlier minimum on the surface to the saddle, in eV", "methods_and_checks": [{"for": ["0"], "about": "Plane-wave PAW DFT on slabs in the DFT code, with no zero-point terms. A learned potential proposed the structures, r²SCAN+rVV10 converged them, and any other method is a single point on those. This sort of step missed our check against measurements. Against 10 barriers from the gas to the dissociation of H₂, CH₄ and NH₃ on elemental metals, derived from experiments, r²SCAN+rVV10 was off by 0.34 eV on average (55% of their mean size), and too low in 9. Of 24 differences over 0.3 eV between those cases, r²SCAN+rVV10 had the right sign in 24, and was off by 0.26 eV (35%) on average. Most of the references are for a rigid face, where ours relaxes. That of H₂ on Ru is on the way in from the gas, where ours is a later saddle. No precursor was checked. RPBE has no dispersion term, so can put a state that dispersion binds, as it does a large adsorbed molecule, far too high. The methods' agreement is therefore also counted without it."}, {"for": ["1", "2"], "about": "Plane-wave PAW DFT on slabs in the DFT code, with no zero-point terms. A learned potential proposed the structures, r²SCAN+rVV10 converged them, and any other method is a single point on those. This sort of step hasn't been checked against measurements. Where 17 of our saddles' energies from the gas were set against experiments, mostly for small molecules on silicon and metals, r²SCAN+rVV10 was off by 0.38 eV on average (70% of their mean size), and too low in 16. On the same structures the error was 0.30 eV (55%) in rev-vdW-DF2, 0.28 eV (51%) in RPBE. RPBE has no dispersion term, so can put a state that dispersion binds, as it does a large adsorbed molecule, far too high. The methods' agreement is therefore also counted without it."}], "members": [{"member": "0", "note": "A path with no barrier was found."}, {"member": "1", "note": "Its own record lists a doubt. It counts from a metastable form of the surface, which other members may not.", "r²SCAN+rVV10": 0.02, "rev-vdW-DF2": 0.03, "RPBE": 0.07}, {"member": "2", "r²SCAN+rVV10": 0.75, "rev-vdW-DF2": 0.73, "RPBE": 1.06}], "agreement": {"margin": 0.03, "all methods but RPBE": {"on_each_member's_sign": {"agree": 1, "disagree": 0, "too_close_to_tell": 1}, "on_each_pair's_order": {"agree": 1, "disagree": 0}}, "all methods": {"on_each_member's_sign": {"agree": 1, "disagree": 0, "too_close_to_tell": 1}, "on_each_pair's_order": {"agree": 1, "disagree": 0}}, "rev-vdW-DF2 against r²SCAN+rVV10": {"on_each_member's_sign": {"agree": 1, "disagree": 0, "too_close_to_tell": 1}, "on_each_pair's_order": {"agree": 1, "disagree": 0}, "mean_difference": -0.005, "mean_absolute_difference_as_percent_of_the_mean_size": 3.9, "mean_absolute_difference_in_changes_between_members_as_percent_of_their_mean_size": 4.1}, "RPBE against r²SCAN+rVV10": {"on_each_member's_sign": {"agree": 1, "disagree": 0, "too_close_to_tell": 1}, "on_each_pair's_order": {"agree": 1, "disagree": 0}, "mean_difference": 0.18, "mean_absolute_difference_as_percent_of_the_mean_size": 46.8, "mean_absolute_difference_in_changes_between_members_as_percent_of_their_mean_size": 35.6}}}, {"quantity": "the largest rise on the whole way from the reactants to the products, any desorption included, in eV", "methods_and_checks": [{"for": ["0"], "about": "Plane-wave PAW DFT on slabs in the DFT code, with no zero-point terms. A learned potential proposed the structures, r²SCAN+rVV10 converged them, and any other method is a single point on those. This sort of step missed our check against measurements. Against 10 barriers from the gas to the dissociation of H₂, CH₄ and NH₃ on elemental metals, derived from experiments, r²SCAN+rVV10 was off by 0.34 eV on average (55% of their mean size), and too low in 9. Of 24 differences over 0.3 eV between those cases, r²SCAN+rVV10 had the right sign in 24, and was off by 0.26 eV (35%) on average. Most of the references are for a rigid face, where ours relaxes. That of H₂ on Ru is on the way in from the gas, where ours is a later saddle. No precursor was checked. RPBE has no dispersion term, so can put a state that dispersion binds, as it does a large adsorbed molecule, far too high. The methods' agreement is therefore also counted without it."}, {"for": ["1", "2"], "about": "Plane-wave PAW DFT on slabs in the DFT code, with no zero-point terms. A learned potential proposed the structures, r²SCAN+rVV10 converged them, and any other method is a single point on those. This sort of step hasn't been checked against measurements. Where 17 of our saddles' energies from the gas were set against experiments, mostly for small molecules on silicon and metals, r²SCAN+rVV10 was off by 0.38 eV on average (70% of their mean size), and too low in 16. On the same structures the error was 0.30 eV (55%) in rev-vdW-DF2, 0.28 eV (51%) in RPBE. RPBE has no dispersion term, so can put a state that dispersion binds, as it does a large adsorbed molecule, far too high. The methods' agreement is therefore also counted without it."}], "members": [{"member": "0", "note": "A path with no barrier was found. The rise from the adsorbed complex is unknown."}, {"member": "1", "note": "Its own record lists a doubt. It counts from a metastable form of the surface, which other members may not.", "r²SCAN+rVV10": 0.02, "rev-vdW-DF2": 0.03, "RPBE": 0.07}, {"member": "2", "r²SCAN+rVV10": 0.75, "rev-vdW-DF2": 0.73, "RPBE": 1.06}], "agreement": {"margin": 0.03, "all methods but RPBE": {"on_each_member's_sign": {"agree": 1, "disagree": 0, "too_close_to_tell": 1}, "on_each_pair's_order": {"agree": 1, "disagree": 0}}, "all methods": {"on_each_member's_sign": {"agree": 1, "disagree": 0, "too_close_to_tell": 1}, "on_each_pair's_order": {"agree": 1, "disagree": 0}}, "rev-vdW-DF2 against r²SCAN+rVV10": {"on_each_member's_sign": {"agree": 1, "disagree": 0, "too_close_to_tell": 1}, "on_each_pair's_order": {"agree": 1, "disagree": 0}, "mean_difference": -0.005, "mean_absolute_difference_as_percent_of_the_mean_size": 3.9, "mean_absolute_difference_in_changes_between_members_as_percent_of_their_mean_size": 4.1}, "RPBE against r²SCAN+rVV10": {"on_each_member's_sign": {"agree": 1, "disagree": 0, "too_close_to_tell": 1}, "on_each_pair's_order": {"agree": 1, "disagree": 0}, "mean_difference": 0.18, "mean_absolute_difference_as_percent_of_the_mean_size": 46.8, "mean_absolute_difference_in_changes_between_members_as_percent_of_their_mean_size": 35.6}}}, {"quantity": "the reaction energy, in eV", "methods_and_checks": [{"for": ["0"], "about": "Plane-wave PAW DFT on slabs in the DFT code, with no zero-point terms. A learned potential proposed the structures, r²SCAN+rVV10 converged them, and any other method is a single point on those. This sort of step missed our check against measurements. Against 10 barriers from the gas to the dissociation of H₂, CH₄ and NH₃ on elemental metals, derived from experiments, r²SCAN+rVV10 was off by 0.34 eV on average (55% of their mean size), and too low in 9. Of 24 differences over 0.3 eV between those cases, r²SCAN+rVV10 had the right sign in 24, and was off by 0.26 eV (35%) on average. Most of the references are for a rigid face, where ours relaxes. That of H₂ on Ru is on the way in from the gas, where ours is a later saddle. No precursor was checked. RPBE has no dispersion term, so can put a state that dispersion binds, as it does a large adsorbed molecule, far too high. The methods' agreement is therefore also counted without it."}, {"for": ["1", "2"], "about": "Plane-wave PAW DFT on slabs in the DFT code, with no zero-point terms. A learned potential proposed the structures, r²SCAN+rVV10 converged them, and any other method is a single point on those. This sort of step hasn't been checked against measurements. Where 17 of our saddles' energies from the gas were set against experiments, mostly for small molecules on silicon and metals, r²SCAN+rVV10 was off by 0.38 eV on average (70% of their mean size), and too low in 16. On the same structures the error was 0.30 eV (55%) in rev-vdW-DF2, 0.28 eV (51%) in RPBE. RPBE has no dispersion term, so can put a state that dispersion binds, as it does a large adsorbed molecule, far too high. The methods' agreement is therefore also counted without it."}], "members": [{"member": "0", "r²SCAN+rVV10": -2.7, "rev-vdW-DF2": -2.39, "RPBE": -1.15}, {"member": "1", "note": "Its own record lists a doubt. It counts from a metastable form of the surface, which other members may not.", "r²SCAN+rVV10": -0.78, "rev-vdW-DF2": -0.7, "RPBE": -0.55}, {"member": "2", "r²SCAN+rVV10": -0.11, "rev-vdW-DF2": -0.1, "RPBE": 0.31}], "agreement": {"margin": 0.03, "all methods but RPBE": {"on_each_member's_sign": {"agree": 3, "disagree": 0}, "on_each_pair's_order": {"agree": 3, "disagree": 0}}, "all methods": {"on_each_member's_sign": {"agree": 2, "disagree": 1}, "on_each_pair's_order": {"agree": 3, "disagree": 0}}, "rev-vdW-DF2 against r²SCAN+rVV10": {"on_each_member's_sign": {"agree": 3, "disagree": 0}, "on_each_pair's_order": {"agree": 3, "disagree": 0}, "mean_difference": 0.133, "mean_absolute_difference_as_percent_of_the_mean_size": 11.1, "mean_absolute_difference_in_changes_between_members_as_percent_of_their_mean_size": 11.6}, "RPBE against r²SCAN+rVV10": {"on_each_member's_sign": {"agree": 2, "disagree": 1}, "on_each_pair's_order": {"agree": 3, "disagree": 0}, "mean_difference": 0.733, "mean_absolute_difference_as_percent_of_the_mean_size": 61.3, "mean_absolute_difference_in_changes_between_members_as_percent_of_their_mean_size": 51.0}}}]}